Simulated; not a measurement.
{"formula": "Ba4AgI2Br", "space_group": "P2/m", "property": "Bader charges", "method": {"name": "r²SCAN+rVV10, with Bader's analysis of the density", "program": "our DFT code", "known_error": "In our tests on over 100 crystals, our DFT code's and VASP's mean charges of an element differed by 0.01 e in the median, and by about 0.3 e at most, in perchlorates, where our DFT code's match a calculation with all the electrons."}, "notes": ["A Bader charge is not an oxidation state: in a salt it's usually smaller, and in an alloy it also counts how the atoms share the space.", "Our own script averages the atoms' charges, and gives any maximum of the density on a bond between two like atoms of a non-metal or metalloid to those atoms.", "Electrons between the atoms, as in an electride, count as an atom's unless the density has a maximum there.", "The values leave out spin–orbit coupling.", "The remaining notes are on the crystal's structure and ground state.", "Without a U, r²SCAN+rVV10 can turn an insulating oxide or halide with moments into a metal.", "r²SCAN+rVV10 can give a metal moments that are too large, or that the real one lacks, and can choose the wrong order."], "values": {"mean_charges_e": {"Ag": -1.83, "Ba": 1.19, "I": -0.98, "Br": -0.99}, "mean_basin_volumes_Å3": {"Ag": 51.0, "Ba": 32.3, "I": 52.3, "Br": 40.0}}, "structure": {"cell": {"a": 8.341, "b": 4.68, "c": 8.741, "beta": 107.87}, "sites": [["Ag", "1a", 0, 0, 0], ["Ba", "2m", 0.2528, 0, 0.7706], ["Ba", "2n", 0.2333, 0.5, 0.223], ["I", "1f", 0, 0.5, 0.5], ["I", "1g", 0.5, 0, 0.5], ["Br", "1e", 0.5, 0.5, 0]], "relaxed_in": "r²SCAN+rVV10", "starting_structure": "a calculated one from the Alexandria database"}, "ground_state": {"method": "r²SCAN+rVV10", "program": "our DFT code", "energy_above_hull_meV_per_atom": 35, "magnetic_order": "antiferromagnetic"}, "run_times": {"this_property": ["Our DFT code, r²SCAN+rVV10 single point with Bader charges (16 atoms, 144 k-points, spin-polarised): 53 s on 16 vCPUs (AMD EPYC)."]}}